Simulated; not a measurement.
{"material": "amorphous SiO₂/largely crystalline HfO₂ with an oxide layer of 50% Nb and 50% Zr, at 10.9×10¹⁴ cations/cm²", "family": "thinner and thicker dipole layers between amorphous silica and largely crystalline hafnia", "design": {"dopant": "Zr", "codopant": "Nb", "share": 50, "cations": 12}, "added_cations_1e14_per_cm2": {"Nb": 5.44, "Zr": 5.44}, "method": "Learned potentials made this structure. NEP89 quenched the two films, and PET-MAD relaxed them, and then, with every mass set to 25 u, melted the middle of the stack at 5000 K, held it at 3200 K for 4.5 ps, cooled it to 1400 K in 9 ps and then to 100 K, and relaxed it. r²SCAN at 500 eV (PAW, Γ point, dipole correction) then relaxed it for up to 12 steps, towards 0.12 eV/Å. Atoms tagged 0 stayed where the potentials put them, and those tagged 2 moved as one body. The undoped stacks' and crystalline oxides' values were calculated beforehand in the DFT code, with the same PAW files. A threshold shift is the vacuum step of a blank, which is the same stack with a layer of HfO₂, less this stack's. The blank's layer has as many cations as this one. What HSE06 adds to the blank is taken from a blank with eight. No cell was tested for whether bonds still join the silica to the hafnia.", "check_against_measurements": "At this dose the method failed its check. With La, Al and Y, mean shifts from the blank were 0.37 V off, where predicting no shift gives 0.29, though the three came out in the measured order. From the stack with no layer, which wasn't the check's zero, they were 0.20 V off. The measured values were interpolated or scaled from other doses, and the other elements and quantities are unchecked at this one. No measured shift was compared for Nb. No measured shift was compared for Zr.", "limits": "There is no silicon channel, gate metal or fixed charge, and the layer was put at the interface by hand. The potentials have no explicit long-range electrostatics. PET-MAD's energies favour large dipoles more than r²SCAN's do, so it probably exaggerates differences between layers. The slab's free faces can set its gap. The melt's height is fixed by an assumed volume for each oxide, which the added thickness mostly repeats.", "note": "This is one small glass. Its step scatters from glass to glass by 0.6 to 1.2 V, depending on the layer, so only the mean of many is a prediction. A state's shares are as the DFT code divides it among the atoms, and another division would give other shares.", "zero_of_the_shifts": "The blank only adds HfO₂ to HfO₂, which should shift nothing, yet its vacuum step lies 0.41 ± 0.05 V from that of the stack with no layer, for an unknown cause. So the zero of these shifts is unsure by about that much, and those from the blank were mostly more negative than the measured ones. This layer's mean shift is negative from the blank and positive from the stack with no layer, so the calculation doesn't show which way it moves a threshold.", "threshold_shift_of_all_cells_V": {"mean": -0.252, "standard_error": 0.07, "cells": 127, "mean_from_the_stack_with_no_layer": 0.148}, "r2SCAN": {"vacuum_step_hafnia_less_silica_eV": -1.789, "slab_gap_eV": 3.263, "highest_filled_state_shares": {"O": 0.94, "Si": 0.02, "Hf": 0.0, "Zr": 0.03, "Nb": 0.0}, "lowest_empty_state_shares": {"O": 0.31, "Si": 0.0, "Hf": 0.05, "Zr": 0.02, "Nb": 0.62}, "threshold_shift_V": -0.066, "largest_force_left_eV_per_angstrom": 0.074, "dopants": {"Nb": {"effective_coordination_number": 4.79, "oxygen_bond_angstrom": 1.927, "share_of_its_oxygens_on_Si": 0.07, "share_of_its_oxygens_on_Hf": 0.5}, "Zr": {"effective_coordination_number": 5.3, "oxygen_bond_angstrom": 2.075, "share_of_its_oxygens_on_Si": 0.3, "share_of_its_oxygens_on_Hf": 0.3}}, "Si_O_Si_bridges": 43, "oxygens_on_one_Si": 10, "O_O_bonds": 0}, "structure_from_the_learned_potentials": {"cell_angstrom": [10.5, 10.5, 31.0], "elements": "O O Si O O Si O Si Si O O O Si O O O O O O O O O O Si O O O O O Si Si O Si Si O O O O Si O O O O Si Si O Si Si Si O O Si Si O Si O O O Si O O O Si O Si O O Si O O O Si O O Hf O O O Hf O Hf O O O O O O Hf O O Hf O O O O O Hf O Hf O Hf O Hf O Hf Hf O Hf Hf Hf O Hf O O Hf O O Hf O Hf O Hf O O O O O O O O Hf Hf O Hf O O O O Hf O Hf O O O O O O O O Zr O Zr Nb O O O Nb O O O Zr O O O Zr O Nb O O O O O O Nb O O O Zr Zr Nb O Nb O", "tags": "101110010000011110111100011001100101111000100010100000101101001000011010121221211211122112111121122211222212222121212122112212211112111222211212111111111111111111111111111111111111111", "positions_angstrom": [[7.033, 7.866, 11.8], [4.267, 9.809, 8.82], [3.245, 1.382, 11.652], [7.733, 1.34, 16.779], [0.59, 3.852, 11.536], [1.011, 0.326, 6.773], [6.202, 9.382, 6.9], [8.6, 0.559, 11.871], [4.406, 6.244, 7.242], [1.91, 1.123, 5.671], [3.037, 5.492, 7.632], [6.726, 3.792, 5.212], [10.164, 8.204, 6.66], [0.992, 6.288, 10.113], [8.486, 0.507, 13.494], [1.909, 1.787, 12.463], [8.522, 3.832, 11.436], [7.624, 4.59, 7.63], [2.192, 9.292, 10.463], [10.034, 1.276, 11.468], [4.363, 2.512, 11.946], [2.95, 1.239, 10.06], [8.337, 10.475, 7.89], [10.288, 6.881, 9.202], [7.386, 8.302, 8.939], [1.948, 3.964, 9.382], [8.587, 9.701, 10.988], [5.408, 3.419, 7.494], [9.9, 5.67, 8.196], [2.924, 9.087, 11.904], [7.157, 7.433, 13.408], [10.489, 1.35, 7.478], [3.357, 1.663, 6.198], [1.513, 4.848, 10.656], [8.288, 2.269, 6.558], [10.137, 2.641, 13.656], [3.816, 7.741, 11.783], [2.707, 5.27, 11.654], [7.975, 8.274, 10.519], [9.252, 4.658, 5.708], [2.946, 2.609, 7.479], [0.332, 9.541, 6.047], [3.794, 10.437, 12.164], [2.288, 4.052, 7.807], [7.985, 3.82, 6.24], [8.599, 2.178, 9.194], [7.778, 2.812, 10.453], [4.647, 9.438, 7.279], [2.799, 10.294, 9.328], [0.233, 6.815, 6.025], [1.908, 10.267, 7.997], [6.268, 4.406, 8.483], [8.918, 1.454, 7.797], [4.84, 5.424, 5.876], [3.557, 6.329, 12.514], [10.433, 8.205, 8.274], [1.914, 8.912, 13.167], [6.485, 3.673, 9.892], [7.622, 9.087, 7.554], [9.161, 7.178, 10.338], [4.16, 0.255, 6.426], [5.475, 5.844, 8.45], [0.416, 2.389, 12.255], [4.175, 7.852, 7.032], [10.364, 5.351, 6.663], [8.543, 8.26, 6.501], [1.026, 4.237, 6.806], [2.262, 8.098, 14.542], [7.415, 5.841, 13.406], [4.233, 2.712, 5.282], [7.368, 1.491, 11.308], [5.255, 3.833, 5.897], [0.003, 2.51, 16.483], [6.788, 0.724, 25.728], [7.254, 2.467, 21.718], [6.791, 4.223, 25.738], [1.536, 0.722, 25.728], [8.533, 3.545, 15.399], [2.832, 9.464, 25.359], [0.524, 6.081, 20.014], [6.992, 6.074, 21.66], [9.558, 2.472, 23.969], [6.094, 2.57, 20.084], [5.191, 4.172, 18.332], [3.05, 7.552, 21.453], [9.229, 7.724, 25.78], [6.836, 5.97, 23.776], [4.5, 4.149, 20.36], [5.624, 4.274, 22.075], [6.833, 9.474, 23.771], [1.861, 5.875, 21.597], [5.637, 7.525, 17.873], [2.941, 7.855, 18.459], [8.377, 6.051, 19.859], [6.837, 2.48, 23.774], [0.399, 4.252, 21.98], [1.755, 6.35, 18.189], [1.584, 5.968, 23.776], [2.835, 2.468, 25.362], [6.788, 7.725, 25.729], [7.125, 9.379, 21.662], [0.614, 9.452, 20.299], [8.084, 9.47, 25.354], [4.304, 9.466, 23.969], [0.17, 0.722, 24.254], [8.085, 2.47, 25.358], [5.747, 0.748, 22.06], [8.085, 5.971, 25.361], [2.833, 5.966, 25.364], [0.17, 7.721, 24.255], [3.978, 7.718, 25.786], [4.704, 0.706, 20.309], [3.983, 4.216, 25.788], [7.817, 3.869, 18.076], [5.419, 7.718, 24.258], [8.591, 9.451, 20.131], [4.307, 5.968, 23.975], [9.759, 0.633, 20.574], [1.536, 7.718, 25.731], [0.173, 4.221, 24.259], [2.939, 4.086, 21.905], [2.021, 9.363, 21.681], [9.229, 0.718, 25.779], [9.556, 9.472, 23.963], [5.751, 7.719, 22.138], [3.977, 0.713, 25.782], [1.587, 2.478, 23.775], [0.522, 7.643, 22.088], [8.14, 4.353, 21.871], [3.026, 0.776, 22.063], [4.417, 7.908, 19.814], [5.424, 4.22, 24.262], [10.009, 5.625, 14.12], [9.586, 4.375, 20.415], [0.096, 7.952, 18.17], [4.309, 2.47, 23.975], [1.583, 9.469, 23.772], [9.232, 4.219, 25.782], [5.418, 0.718, 24.256], [8.239, 0.649, 21.968], [9.77, 7.801, 20.383], [1.54, 4.22, 25.736], [8.385, 6.051, 16.796], [9.557, 5.971, 23.972], [5.834, 9.372, 20.119], [1.902, 0.301, 17.466], [3.379, 9.708, 20.19], [5.68, 6.037, 20.045], [3.417, 8.69, 15.485], [4.798, 7.353, 16.018], [3.463, 2.381, 20.163], [6.712, 5.726, 18.066], [4.136, 4.162, 16.546], [10.051, 0.624, 18.478], [2.9, 6.653, 13.982], [3.845, 3.788, 14.662], [0.375, 9.768, 17.491], [3.237, 5.902, 16.723], [10.431, 3.816, 18.624], [0.982, 2.031, 20.16], [9.091, 1.437, 15.18], [2.715, 3.329, 17.435], [5.419, 2.651, 16.311], [9.96, 10.201, 15.954], [8.634, 4.331, 13.383], [6.7, 3.226, 13.584], [2.047, 2.311, 21.716], [5.869, 7.743, 14.372], [0.372, 5.539, 16.769], [8.851, 2.47, 20.373], [5.354, 0.876, 18.391], [4.946, 5.504, 12.681], [5.7, 5.456, 16.225], [9.452, 4.253, 16.935], [0.957, 7.981, 15.477], [8.312, 7.654, 21.861], [2.956, 5.46, 19.738], [9.674, 7.015, 15.366], [1.207, 2.172, 18.07], [5.039, 3.71, 13.221], [8.444, 8.056, 14.208], [6.447, 2.229, 17.772], [0.513, 0.785, 22.195]]}, "structure_after_r2SCAN": {"cell_angstrom": [10.5, 10.5, 31.0], "elements": "O O Si O O Si O Si Si O O O Si O O O O O O O O O O Si O O O O O Si Si O Si Si O O O O Si O O O O Si Si O Si Si Si O O Si Si O Si O O O Si O O O Si O Si O O Si O O O Si O O Hf O O O Hf O Hf O O O O O O Hf O O Hf O O O O O Hf O Hf O Hf O Hf O Hf Hf O Hf Hf Hf O Hf O O Hf O O Hf O Hf O Hf O O O O O O O O Hf Hf O Hf O O O O Hf O Hf O O O O O O O O Zr O Zr Nb O O O Nb O O O Zr O O O Zr O Nb O O O O O O Nb O O O Zr Zr Nb O Nb O", "tags": "101110010000011110111100011001100101111000100010100000101101001000011010121221211211122112111121122211222212222121212122112212211112111222211212111111111111111111111111111111111111111", "positions_angstrom": [[7.14, 7.971, 11.798], [4.267, 9.809, 8.82], [3.389, 1.43, 11.522], [8.101, 1.244, 16.615], [0.686, 3.92, 11.543], [1.011, 0.326, 6.773], [6.202, 9.382, 6.9], [8.773, 0.567, 11.74], [4.406, 6.244, 7.242], [1.91, 1.123, 5.671], [3.037, 5.492, 7.632], [6.726, 3.792, 5.212], [10.164, 8.204, 6.66], [1.027, 6.324, 10.093], [8.72, 0.412, 13.353], [2.079, 1.843, 12.368], [8.65, 3.885, 11.302], [7.624, 4.59, 7.63], [2.173, 9.364, 10.443], [10.197, 1.3, 11.309], [4.536, 2.537, 11.713], [2.988, 1.289, 9.962], [8.337, 10.475, 7.89], [10.288, 6.881, 9.202], [7.386, 8.302, 8.939], [1.965, 3.965, 9.378], [8.719, 9.734, 10.832], [5.408, 3.419, 7.494], [9.9, 5.67, 8.196], [3.026, 9.145, 11.802], [7.375, 7.444, 13.353], [10.489, 1.35, 7.478], [3.357, 1.663, 6.198], [1.59, 4.903, 10.627], [8.288, 2.269, 6.558], [10.292, 2.592, 13.516], [3.918, 7.815, 11.591], [2.851, 5.313, 11.544], [8.034, 8.309, 10.479], [9.252, 4.658, 5.708], [2.946, 2.609, 7.479], [0.332, 9.541, 6.047], [3.929, 10.478, 12.022], [2.288, 4.052, 7.807], [7.985, 3.82, 6.24], [8.599, 2.178, 9.194], [7.824, 2.839, 10.434], [4.647, 9.438, 7.279], [2.808, 10.326, 9.298], [0.233, 6.815, 6.025], [1.908, 10.267, 7.997], [6.268, 4.406, 8.483], [8.918, 1.454, 7.797], [4.84, 5.424, 5.876], [3.75, 6.394, 12.327], [10.433, 8.205, 8.274], [2.075, 8.963, 13.103], [6.5, 3.687, 9.91], [7.622, 9.087, 7.554], [9.174, 7.163, 10.337], [4.16, 0.255, 6.426], [5.475, 5.844, 8.45], [0.578, 2.394, 12.126], [4.175, 7.852, 7.032], [10.364, 5.351, 6.663], [8.543, 8.26, 6.501], [1.026, 4.237, 6.806], [2.558, 8.137, 14.419], [7.645, 5.858, 13.261], [4.233, 2.712, 5.282], [7.498, 1.512, 11.315], [5.255, 3.833, 5.897], [0.354, 2.442, 16.167], [7.34, 0.592, 25.382], [7.752, 2.345, 21.372], [7.343, 4.091, 25.392], [2.089, 0.59, 25.383], [8.764, 3.481, 15.218], [3.384, 9.332, 25.014], [1.01, 5.947, 19.717], [7.519, 5.955, 21.324], [10.11, 2.339, 23.623], [6.566, 2.408, 19.734], [5.601, 4.024, 18.029], [3.536, 7.448, 21.132], [9.782, 7.591, 25.435], [7.388, 5.838, 23.43], [4.978, 4.052, 20.054], [6.159, 4.113, 21.737], [7.385, 9.341, 23.425], [2.374, 5.77, 21.264], [6.063, 7.464, 17.686], [3.414, 7.732, 18.076], [8.893, 5.946, 19.593], [7.389, 2.348, 23.428], [0.942, 4.084, 21.648], [2.156, 6.247, 17.876], [2.137, 5.836, 23.43], [3.387, 2.335, 25.016], [7.341, 7.592, 25.384], [7.623, 9.273, 21.319], [1.102, 9.34, 19.903], [8.636, 9.338, 25.009], [4.857, 9.334, 23.623], [0.723, 0.589, 23.909], [8.637, 2.337, 25.013], [6.26, 0.635, 21.735], [8.637, 5.838, 25.016], [3.386, 5.833, 25.018], [0.722, 7.588, 23.91], [4.53, 7.585, 25.44], [5.145, 0.578, 20.022], [4.535, 4.084, 25.442], [8.226, 3.805, 17.841], [5.971, 7.586, 23.913], [9.071, 9.332, 19.797], [4.859, 5.836, 23.63], [10.249, 0.516, 20.241], [2.088, 7.585, 25.386], [0.726, 4.089, 23.913], [3.463, 3.99, 21.59], [2.482, 9.267, 21.323], [9.781, 0.586, 25.434], [10.108, 9.34, 23.617], [6.258, 7.591, 21.785], [4.529, 0.58, 25.436], [2.139, 2.345, 23.429], [1.03, 7.546, 21.746], [8.66, 4.226, 21.562], [3.549, 0.662, 21.698], [4.889, 7.807, 19.502], [5.976, 4.088, 23.917], [10.261, 5.612, 13.97], [10.088, 4.248, 20.117], [0.464, 7.81, 17.908], [4.862, 2.338, 23.629], [2.135, 9.336, 23.426], [9.785, 4.086, 25.436], [5.971, 0.586, 23.91], [8.75, 0.528, 21.642], [10.236, 7.67, 20.061], [2.092, 4.088, 25.391], [8.746, 5.994, 16.569], [10.109, 5.838, 23.626], [6.297, 9.29, 19.804], [2.293, 0.192, 17.094], [3.831, 9.579, 19.828], [6.167, 5.887, 19.742], [3.74, 8.752, 15.291], [5.013, 7.357, 15.946], [3.944, 2.291, 19.854], [7.1, 5.618, 17.754], [4.532, 4.065, 16.228], [10.493, 0.544, 18.163], [3.148, 6.704, 13.816], [4.166, 3.798, 14.346], [0.794, 9.624, 17.207], [3.561, 5.792, 16.408], [10.86, 3.702, 18.302], [1.468, 1.942, 19.819], [9.378, 1.325, 15.0], [3.113, 3.245, 17.137], [5.799, 2.588, 15.993], [10.284, 10.081, 15.732], [8.857, 4.338, 13.249], [6.902, 3.273, 13.354], [2.555, 2.218, 21.36], [6.117, 7.732, 14.339], [0.724, 5.462, 16.51], [9.343, 2.351, 20.059], [5.652, 0.777, 18.046], [5.175, 5.629, 12.385], [6.019, 5.435, 15.998], [9.823, 4.157, 16.664], [1.322, 7.956, 15.44], [8.808, 7.556, 21.557], [3.446, 5.373, 19.421], [9.988, 7.013, 15.225], [1.605, 2.052, 17.71], [5.295, 3.805, 12.869], [8.704, 8.028, 14.115], [6.76, 2.139, 17.522], [1.053, 0.622, 21.836]]}, "run_times": ["melt and quench of 2 cells with the learned potential PET-MAD, 64 runs (183 atoms): 2,606 to 5,944 s each on 4 vCPUs (AMD EPYC, Intel Xeon).", "r²SCAN relaxation, 127 runs (183 atoms): 111 to 763 s each on 16 vCPUs (AMD EPYC, Intel Xeon).", "HSE06 single point, 4 runs (183 atoms): 611 to 882 s each on 16 vCPUs (AMD EPYC, Intel Xeon)."]}